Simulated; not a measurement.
{"formula": "TiNi14Sn", "space_group": "P4/mmm", "property": "Bader charges", "method": {"name": "r²SCAN, with Bader's analysis of the density", "program": "our DFT code", "known_error": "In our tests on over 100 crystals, our DFT code's and VASP's mean charges of an element differed by 0.01 e in the median, and by about 0.3 e at most, in perchlorates, where our DFT code's match a calculation with all the electrons."}, "notes": ["Sites are numbered by element in the order of the structure's list, and are given only where an element's atoms differ by 0.05 e or more.", "A Bader charge is not an oxidation state: in a salt it's usually smaller, and in an alloy it also counts how the atoms share the space.", "Our own script averages the atoms' charges, and gives any maximum of the density on a bond between two like atoms of a non-metal or metalloid to those atoms.", "Electrons between the atoms, as in an electride, count as an atom's unless the density has a maximum there.", "The values leave out spin–orbit coupling.", "The remaining notes are on the crystal's structure and ground state.", "r²SCAN can give a metal moments that are too large, or that the real one lacks, and can choose the wrong order."], "caution": "The crystal's structure or ground state is in some doubt; see the notes after the results.", "values": {"mean_charges_e": {"Ti": 1.44, "Ni": -0.14, "Sn": 0.59}, "charges_of_unlike_sites_e": {"Ni1": 0.05, "Ni2": 0.0, "Ni3": -0.01, "Ni4": -0.35, "Ni5": -0.17}, "mean_basin_volumes_Å3": {"Ti": 9.0, "Ni": 11.2, "Sn": 14.2}}, "structure": {"cell": {"a": 5.043, "c": 7.1}, "sites": [["Ti", "1a", 0, 0, 0], ["Ni", "1b", 0, 0, 0.5], ["Ni", "1d", 0.5, 0.5, 0.5], ["Ni", "2e", 0, 0.5, 0.5], ["Ni", "2f", 0, 0.5, 0], ["Ni", "8r", 0.2461, 0.2461, 0.2625], ["Sn", "1c", 0.5, 0.5, 0]], "relaxed_in": "r²SCAN", "starting_structure": "a calculated one from the Alexandria database"}, "ground_state": {"method": "r²SCAN", "program": "our DFT code", "energy_above_hull_meV_per_atom": 55, "magnetic_order": "ferromagnetic", "kind_of_order_is_decided_in_this_method": false}, "notes_on_the_results": {"notes": ["The remaining notes are on the crystal's structure and ground state.", "The magnetic order is undecided, since the lowest states are too close to rank with confidence."]}, "run_times": {"this_property": ["Our DFT code, r²SCAN single point with Bader charges (16 atoms, 1,176 k-points, spin-polarised): 2.4 min on 16 vCPUs (Intel Xeon)."]}}